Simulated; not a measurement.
{"material": "amorphous Al₇₁Mg₂₉ oxide", "family": "silicate glasses and oxynitrides", "design": {"base": "Al", "second": "Mg", "second_percent": 29, "third": null, "third_percent": 0, "fourth": null, "fourth_percent": 0, "nitrogen": 0}, "nominal_atomic_percent": {"Al": 30.15, "Mg": 12.31, "O": 57.54}, "method": "One cell of this glass, which learned potentials quenched from the melt and DFT then relaxed. One cell's values scatter about the glass's. Springs kept the hot anions from pairing. So fast a quench leaves more disorder than a real glass has, and the composition may really crystallise or unmix. VASP then calculated the cells in r²SCAN+rVV10 at one k-point, without spin. A cell counts as relaxed if no force is over 0.15 eV/Å. A learned potential proposes how the ions follow a strain or a field, and directions in which it slides are pinned. That can leave one cell's modulus a fifth too high. The moduli are Voigt's averages, an upper bound. Neighbours are counted within 1.32 times the cation's usual distance to its three nearest anions, and their means are over the cations. The mean bond length averages each kind of bond's median. The formation energy is from the elements' crystals and molecules, whose runs had their own cutoff and k-meshes, with no correction. The electrons' responses are plain r²SCAN's. The spectrum is of independent electrons on a finer mesh, with the empty bands raised by HSE06's shift. Tauc's line is fitted where α is 30,000 to 200,000 per cm, and no gap is given where it ends well below the cells' lowest transitions. The index is at 633 nm, from ε∞ in a finite field, with that spectrum's dispersion.", "check_against_measurements": {"summary": "Against measurements on dense films and bulk glasses of oxides and oxynitrides, this method's mean error, and its root-mean-square error in a change, were: density 1% low and 5% (45 cases); Young's modulus 18% low and 21% (29 cases); index 1% high and 3% (34 cases); dielectric constant κ 3% low and 37% (76 cases); Tauc gap 13% low and 23% (31 cases, and 1 with no value). Over amorphous materials of all sorts, they were 1% high and 2% for 50 bond lengths, and 1% high and 13% for 53 coordination numbers. No formation energy or thermal conductivity was compared.", "properties": {"density": {"bar": "met", "least_change_taken_as_resolved": "12%"}, "Young's modulus": {"bar": "missed, with an error in a change of 21% (23% among films), against a bar of 11% and 64% for predicting no change", "least_change_taken_as_resolved": "26%"}, "refractive index": {"bar": "missed, with an error in a change of 4.1% among films, against a bar of 3.5% and 19% for predicting no change", "least_change_taken_as_resolved": "7%"}, "dielectric constant κ": {"bar": "missed, with an error in a change of 37% (45% among films), against a bar of 15% and 90% for predicting no change", "least_change_taken_as_resolved": "45%"}, "Tauc gap": {"bar": "missed, with an error in a change of 23%, against a bar of 9% and 39% for predicting no change", "least_change_taken_as_resolved": "26%"}, "mean bond length": {"bar": "missed, with an error in a change of 2.7% among films, against a bar of 2% and 22% for predicting no change", "least_change_taken_as_resolved": "4%"}, "mean coordination number": {"bar": "missed, with an error in a change of 13% (15% among films), against a bar of 10% and 69% for predicting no change", "least_change_taken_as_resolved": "17%"}}}, "atoms_in_the_cell": {"Al": 30, "Mg": 12, "O": 57}, "density_g_per_cm3": 3.274, "youngs_modulus_gpa": 164.371, "mean_coordination": 4.905, "mean_bond_length_angstrom": 1.892, "formation_energy_ev_per_atom": -3.178, "bulk_modulus_gpa": 120.502, "shear_modulus_gpa": 64.578, "failures": [], "structure_from_the_learned_potential": {"cubic_cell_side_angstrom": 10.081, "positions_angstrom": {"Al": [[0.788, 8.609, 0.036], [5.591, 1.017, 9.65], [0.019, 1.118, 5.828], [3.471, 9.652, 1.187], [6.353, 2.362, 1.859], [2.036, 7.804, 2.875], [0.283, 3.319, 8.285], [7.592, 4.64, 8.181], [9.888, 6.028, 8.883], [6.634, 5.175, 3.017], [0.506, 8.859, 7.301], [3.201, 2.47, 1.164], [5.516, 0.089, 7.066], [5.274, 7.938, 10.025], [7.947, 7.681, 6.685], [1.868, 1.45, 3.422], [2.613, 4.664, 8.693], [3.018, 7.708, 7.461], [1.035, 4.047, 3.925], [8.147, 6.844, 0.722], [5.193, 6.238, 7.528], [4.385, 6.598, 2.023], [4.698, 0.817, 3.931], [5.149, 4.329, 0.17], [8.929, 1.324, 3.058], [0.485, 1.302, 0.475], [9.615, 8.711, 4.112], [6.184, 2.891, 5.098], [5.342, 3.22, 7.573], [2.41, 9.563, 5.451]], "Mg": [[4.944, 8.058, 4.894], [8.726, 3.593, 5.774], [9.241, 6.038, 3.685], [1.241, 5.956, 6.024], [4.173, 5.186, 4.906], [2.702, 2.874, 5.882], [8.983, 3.903, 1.052], [1.718, 4.888, 1.36], [6.749, 9.218, 2.08], [8.608, 0.821, 8.343], [2.858, 0.57, 8.34], [7.299, 10.011, 4.987]], "O": [[3.138, 1.092, 4.784], [4.526, 7.507, 8.508], [2.105, 6.141, 7.831], [9.555, 2.198, 7.153], [6.713, 0.407, 8.402], [1.986, 3.299, 7.715], [5.594, 2.256, 3.464], [6.132, 4.162, 1.695], [4.644, 3.511, 5.853], [6.988, 3.412, 6.792], [9.958, 4.905, 5.044], [0.922, 4.783, 9.591], [2.305, 3.107, 2.586], [0.44, 1.255, 2.242], [7.836, 6.283, 2.359], [1.907, 8.846, 1.383], [9.453, 7.423, 7.739], [5.729, 9.474, 3.761], [4.605, 1.644, 8.041], [9.86, 9.996, 9.74], [2.222, 1.374, 0.095], [3.464, 0.873, 2.361], [0.772, 9.978, 4.465], [8.587, 1.635, 4.779], [9.326, 4.686, 7.673], [4.253, 6.682, 6.135], [1.625, 7.993, 6.169], [3.836, 9.35, 6.739], [8.417, 9.668, 3.183], [6.479, 8.702, 6.362], [4.439, 4.733, 8.192], [6.517, 0.749, 1.088], [1.46, 0.414, 6.834], [4.879, 2.402, 0.587], [8.292, 5.396, 9.782], [1.801, 8.663, 8.654], [6.4, 3.679, 9.107], [9.65, 2.561, 9.761], [7.139, 4.275, 4.403], [5.846, 1.144, 5.646], [9.88, 7.203, 0.28], [2.704, 6.316, 2.232], [4.586, 8.306, 1.618], [0.413, 7.484, 3.285], [6.955, 6.195, 7.428], [8.112, 2.52, 2.122], [4.371, 9.749, 9.747], [8.583, 7.583, 5.027], [0.986, 2.42, 4.735], [2.366, 4.721, 4.89], [6.991, 8.098, 0.386], [5.215, 6.16, 3.51], [0.138, 4.616, 2.462], [3.258, 4.159, 0.291], [9.118, 9.706, 6.628], [5.124, 6.129, 0.507], [3.098, 8.528, 4.066]]}}, "structure_relaxed_by_dft": {"cubic_cell_side_angstrom": 10.07, "positions_angstrom": {"Al": [[0.798, 8.594, 0.033], [5.585, 1.019, 9.639], [0.016, 1.123, 5.819], [3.475, 9.646, 1.191], [6.337, 2.366, 1.854], [2.038, 7.796, 2.872], [0.286, 3.31, 8.28], [7.588, 4.627, 8.173], [9.892, 6.019, 8.862], [6.632, 5.176, 3.019], [0.494, 8.855, 7.296], [3.195, 2.468, 1.166], [5.5, 0.084, 7.059], [5.274, 7.936, 10.004], [7.927, 7.658, 6.681], [1.862, 1.442, 3.418], [2.609, 4.649, 8.689], [3.007, 7.702, 7.453], [1.037, 4.042, 3.918], [8.147, 6.838, 0.712], [5.179, 6.226, 7.52], [4.391, 6.59, 2.016], [4.702, 0.812, 3.947], [5.139, 4.327, 0.166], [8.906, 1.332, 3.049], [0.478, 1.297, 0.475], [9.602, 8.703, 4.098], [6.199, 2.88, 5.093], [5.336, 3.212, 7.563], [2.402, 9.554, 5.445]], "Mg": [[4.938, 8.038, 4.883], [8.723, 3.603, 5.772], [9.231, 6.032, 3.678], [1.254, 5.948, 6.014], [4.171, 5.176, 4.892], [2.705, 2.874, 5.874], [8.98, 3.902, 1.041], [1.715, 4.885, 1.363], [6.737, 9.2, 2.078], [8.59, 0.826, 8.332], [2.848, 0.574, 8.33], [7.302, 9.985, 4.999]], "O": [[3.134, 1.094, 4.785], [4.509, 7.496, 8.499], [2.084, 6.133, 7.84], [9.543, 2.2, 7.144], [6.699, 0.411, 8.386], [1.987, 3.287, 7.704], [5.594, 2.249, 3.465], [6.099, 4.166, 1.708], [4.653, 3.507, 5.842], [6.987, 3.4, 6.785], [9.954, 4.911, 5.041], [0.915, 4.755, 9.585], [2.294, 3.109, 2.586], [0.433, 1.253, 2.24], [7.827, 6.282, 2.35], [1.919, 8.829, 1.377], [9.434, 7.419, 7.735], [5.73, 9.455, 3.762], [4.591, 1.643, 8.03], [9.858, 9.978, 9.715], [2.213, 1.378, 0.092], [3.455, 0.878, 2.363], [0.771, 9.971, 4.458], [8.565, 1.641, 4.772], [9.321, 4.68, 7.662], [4.23, 6.671, 6.13], [1.615, 7.985, 6.165], [3.822, 9.338, 6.731], [8.407, 9.663, 3.175], [6.461, 8.679, 6.362], [4.429, 4.721, 8.186], [6.509, 0.747, 1.089], [1.453, 0.414, 6.823], [4.87, 2.4, 0.587], [8.286, 5.39, 9.765], [1.805, 8.658, 8.64], [6.397, 3.669, 9.101], [9.628, 2.55, 9.748], [7.148, 4.271, 4.397], [5.84, 1.131, 5.639], [9.884, 7.184, 0.279], [2.709, 6.307, 2.232], [4.591, 8.297, 1.61], [0.414, 7.476, 3.277], [6.94, 6.179, 7.414], [8.097, 2.528, 2.105], [4.361, 9.744, 9.734], [8.565, 7.583, 5.02], [0.98, 2.417, 4.732], [2.369, 4.707, 4.89], [6.992, 8.09, 0.371], [5.22, 6.17, 3.512], [0.132, 4.612, 2.459], [3.255, 4.161, 0.297], [9.101, 9.709, 6.619], [5.123, 6.125, 0.495], [3.097, 8.524, 4.065]]}}, "run_times": ["melt and quench on the learned potential PET-MAD-S 1.6 (with VASP's single points, to correct its pressure), 6 runs (99 to 101 atoms): 4,932 to 6,639 s each on 4 vCPUs (AMD EPYC, Intel Xeon).", "r²SCAN+rVV10 relaxation in VASP, 6 runs (99 to 101 atoms): 154 to 302 s each on 16 vCPUs (AMD EPYC, Intel Xeon).", "r²SCAN response to a field in VASP, 4 runs (99 to 101 atoms): 355 to 683 s each on 16 vCPUs (AMD EPYC, Intel Xeon).", "r²SCAN+rVV10 force constants in VASP, 4 runs (99 to 101 atoms): 404 to 866 s each on 16 vCPUs (AMD EPYC).", "r²SCAN+rVV10 elastic constants in VASP, 6 runs (99 to 101 atoms): 502 to 1,217 s each on 16 vCPUs (AMD EPYC).", "HSE06 levels in VASP, 4 runs (99 to 101 atoms): 83 to 135 s each on 16 vCPUs (AMD EPYC, Intel Xeon).", "r²SCAN optical spectrum in VASP, 4 runs (99 to 101 atoms): 319 to 398 s each on 16 vCPUs (AMD EPYC)."]}